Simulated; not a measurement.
{"step": "Al(C2H5)3* → Al(C2H5)2* + C2H5*", "covered_by": "acac*, 2 in the cell, or 1.2 a nm²", "abbreviations": {"acac": "acetylacetonate, C5H7O2"}, "face": "NiAl(110)", "about": "Part of a network of reactions for the thermal atomic layer deposition of NiAl on itself. The slab was cut from the crystal at rev-vdW-DF2's lattice (a = 2.881 Å), and is 6.2 Å thick, with its lowest 50% of atoms held and Al and Ni outermost. In rev-vdW-DF2 it had the lowest surface energy of 8 endings of 5 low-index faces that aren't polar, each in its smallest cell, at chemical potentials midway between those of the film's equilibria with its two neighbouring solids. In rev-vdW-DF2's tests of this slab with Cl, CO and an adatom, a finer k-mesh than the energies' moved an energy of adsorption by up to 0.02 eV (1.2%), a wider cell (where the site was the same) by 0.01 eV (1.1%), and more held layers by 0.04 eV (2.9%), where the percentages are of those energies' mean size.", "method": "Plane-wave PAW DFT in our DFT code. rev-vdW-DF2 made the structures and vibrations, from starts that learned potentials proposed, and r²SCAN+rVV10, optB88-vdW and RPBE are single points on those structures. optB88-vdW is close kin to rev-vdW-DF2, so their agreement shows little. RPBE has no dispersion, so it binds large fragments too weakly, to the slab and to each other. A star marks what is adsorbed. Energies are electronic, with no zero-point energy unless they say so. PET-MAD ran with D3 dispersion. The slab is Al56Ni56, with its lowest 56 atoms held, in a cell of 1.64 nm² by 25 Å, with a dipole correction. Its k-mesh is 2×2 shifted for structures and 3×3 for energies, which are extrapolated from a Gaussian smearing of 0.2 eV. Each energy had a search for lower electronic states. rev-vdW-DF2's also tested for a magnet, and the other methods have spin only where it found one. In a bond or a structure the slab's atoms are marked (s) and the layer's (l), and z is from the slab's highest atom under the layer alone. Atoms count as bonded within 1.22 times the sum of their covalent radii plus 0.1 Å, and hollows of different stacking aren't told apart. Wavenumbers are with the slab held still, so by the reduced mass the stretch of a bond to one of its atoms is too low, by up to about half where that atom is much the lighter. The layer is held still too, so the stretch of a heavy atom's bond to one of its light atoms can be several times too low. The layer's copies are spectators, and whatever the equation names is added to them. Every structure has that same count, which stay whole on the slab but are arranged anew, and its energy is taken against the layer alone, as its own search arranged it, which needn't be the lowest way. What is added can squeeze the spectators into the rest of a small cell, which can cost more than on a wide face at this coverage. Only a metal atom that is added, bare or in a complex, may bond to spectators, and not if one of its ligands is their like. Any other bond to one counts as another species, and so as another step. Whether such a layer would form, or last at a process's temperature, isn't tested here. Each reactant and product is at its lowest found, in a cell of its own with the whole layer. But Al(C2H5)3* was sought by landing the free molecule, so a lower form may lie behind a barrier. A path may pass through such a form, and the values still count from the given one.", "the_layer_alone_in_rev-vdW-DF2": {"copies_by_their_bonds": {"O to 1 Al (×2)": 2}}, "search": "The learned potential PET-MAD began 18 scans and 40 guesses with the bonds half made, tried tops in 64 further arrangements of the spectators, and refined the lowest. DFT tried 3 of its lowest paths, and a lower one may exist. Moves between sites, of the spectators too, are taken to be faster than the step.", "known_errors": ["Against 15 barriers of small molecules on Ru, Rh, Ir and NiAl, derived from measurements (three are those of functionals that match molecular beams, one of them RPBE), the mean absolute error was 0.41 eV (46% of the mean size) in rev-vdW-DF2, 0.50 (55%) in r²SCAN+rVV10, 0.35 (39%) in optB88-vdW and 0.16 (18%) in RPBE. On average rev-vdW-DF2 put the 7 from the gas 0.56 eV (77%) too low, the 5 splittings on the surface 0.29 eV (31%) too low and the 3 recombinations 0.28 eV (22%) too high. In rev-vdW-DF2, 29 differences between them of over 0.2 eV (0.87 on average) were 58% off, and 86% had the right sign. So rev-vdW-DF2 missed our pass mark (0.2 eV and 25%, with differences under 50% off and 85% right in sign). RPBE met it. Trends between faces are barely tested. No measured case had a halogen, a precursor or a large ligand, or was on Mo or a silicide.", "In all 26 whole reactions that were checked against tabulated enthalpies (of metal halides, carbonyls and RuO₄), all four methods put the way from the gaseous precursor to the film too far uphill, by a mean 1.6 to 1.9 eV a molecule (47% to 57% of the mean size). Their spread doesn't show this error, and how it's shared among the steps is unknown.", "That check is of clean faces. Among spectators only two values were checked, water's binding among O on Ru and CO's barrier to burning among O on Rh (with 0.44 of a layer, against the measured 0.5), and the mean absolute error was 0.18 eV (20% of the mean size) in rev-vdW-DF2, 0.33 (37%) in r²SCAN+rVV10, 0.18 (21%) in optB88-vdW and 0.27 (30%) in RPBE. These are too few for a pass.", "A lower arrangement may exist. A fragment that is no step's reactant has seldom had such a start.", "Of 161 random states and tops on covered faces, a search twice as long from another seed found one lower by over 0.1 eV for 29 (18%), by 1.12 eV at most, and only a higher one for 25. It found one for 1 of the 2 that had none.", "In 14 random cases with no spin in the narrower cells, VASP's r²SCAN+rVV10 gave the saddles' heights over their two ends within 0.008 eV of this program's on average (1.0% of their mean size), and 0.04 eV at worst."], "outcome": "The top is a saddle that was converged on DFT's forces, with a negative curvature along its mode. DFT relaxations from its two sides gave the structures before and after it. Those could stop at 0.05 eV/Å, so either may be a shelf and no true minimum.", "top_above_the_reactants_eV": {"covered": {"r²SCAN+rVV10": 0.25, "optB88-vdW": 0.39, "RPBE": 0.26}, "clean": {"r²SCAN+rVV10": 0.19, "optB88-vdW": 0.27, "RPBE": 0.26}}, "top_above_the_free_molecule_eV": {"covered": {"r²SCAN+rVV10": -1.13, "optB88-vdW": -1.02, "RPBE": 0.8, "signs": "differ, but only by RPBE's"}, "clean": {"r²SCAN+rVV10": -1.18, "RPBE": 0.42}}, "rise_of_the_top_from_the_clean_face_eV": {"r²SCAN+rVV10": 0.05, "optB88-vdW": -0.04, "RPBE": 0.38, "signs": "differ"}, "entrance": "PET-MAD pressed the molecule through the layer onto the slab and lifted it off in several ways, and DFT relaxed only the highest point of the lowest one or two, with the height of its centre held and springs that keep its bonds from stretching far, which can raise it. A point whose layer then moved by over 0.8 Å is passed over, so the easiest way in may be lower. It lay 6.2 Å from the slab, and at -0.22 eV against the free molecule in rev-vdW-DF2. So no clear barrier over the gas was seen, but the potential may hide one further in. The layer moved by up to 0.3 Å in that relaxation, so a point further in may lie higher.", "rates": {"about": "By transition-state theory, at kT/h over the highest in free energy of the top and the two sides, with no tunnelling, diffusion or count of equivalent paths. Where two fragments meet, a constant is per site, and is to be multiplied by both coverages. The adsorbate's atoms vibrate harmonically on a rigid slab, with imaginary modes and those under 50 cm⁻¹ raised to that, which understates the entropy of what is loosely bound. They leave out the layer's own vibrations and the entropy of its arrangements. The products apart have no energy here, so no rise to them is counted.", "°C": [200, 300, 400], "forward": {"rev-vdW-DF2_zero_point_change_to_the_top_eV": -0.01, "rev-vdW-DF2_prefactor_over_the_top_at_300_°C_per_s": "3.3e+12", "log10_rate_constant_per_s": {"rev-vdW-DF2": [9.5, 10.1, 10.4], "r²SCAN+rVV10": [9.9, 10.4, 10.7], "optB88-vdW": [8.5, 9.2, 9.7], "RPBE": [9.9, 10.4, 10.7], "range": [1.4, 1.2, 1.0], "range_without_RPBE": [1.4, 1.2, 1.0]}}, "from_the_gas": {"about": "Of an ideal gas that is trapped at every collision, and then either leaves or takes this step, on 15 sites a nm². It assumes a free way to where the path begins, which may be a ready hole in the layer, so the real chance may be orders of magnitude lower.", "collisions_per_site_and_s_at_10_Pa": [7600.0, 6900.0, 6300.0], "log10_chance_per_collision_if_the_way_in_is_free": {"rev-vdW-DF2": [0.0, 0.0, -0.1], "r²SCAN+rVV10": [0.0, 0.0, 0.0], "optB88-vdW": [0.0, 0.0, 0.0], "RPBE": [-15.3, -13.7, -12.5], "range": [15.3, 13.7, 12.5], "range_without_RPBE": [0.0, 0.0, 0.1]}}}, "in_rev-vdW-DF2": {"apart": {"Al(C2H5)3*": "Al to 1 Al and 1 Ni; C to 1 Al"}, "along_the_path": {"before": {"eV_against_the_top_on_the_structures_mesh": -0.15, "parting_Al1–C16_Å": 2.35, "bonded": "Al to 2 Al and 2 Ni; C to 1 Ni"}, "top": {"eV_against_the_top_on_the_structures_mesh": 0.0, "parting_Al1–C16_Å": 3.05, "bonded": "Al to 2 Al and 2 Ni; C to 1 Ni"}, "after": {"eV_against_the_top_on_the_structures_mesh": -0.34, "parting_Al1–C16_Å": 3.87, "bonded": "Al to 2 Al and 2 Ni; C to 1 Al and 1 Ni"}}, "at_the_top": {"bonds_to_the_slab_Å": {"Al1–Ni(s)": [2.42, 2.71], "Al1–Al(s)": [2.94, 3.0], "C16–Ni(s)": [2.11]}, "own_bonds_Å": {"Al1–C2": 2.01, "C2–C5": 1.53, "Al1–C9": 2.03, "C9–C12": 1.53, "C16–C19": 1.54}, "bader_charge_e": 0.09, "bader_charges_e": {"Al1": 1.9, "C2": -0.62, "C5": 0.02, "C9": -0.64, "C12": 0.03, "C19": -0.0}, "work_function_eV": {"the_layer_alone": 3.7, "with_it": 3.69}, "wavenumbers_cm-1": "87i 51 62 67 80 89 111 121 136 165 169 175 192 210 234 246 283 292 338 496 500 546 587 647 893 895 907 931 937 948 954 981 985 1134 1152 1158 1196 1214 1220 1352 1352 1359 1379 1386 1391 1428 1437 1438 1440 1451 1453 2773 2874 2891 2893 2894 2900 2910 2925 2938 2942 2949 2953 2963 2972 3017", "to_the_nearest_spectators_Å": ["H7–H(l) 2.28", "H20–H(l) 2.36"], "structure_Å": "Al1 0.00 0.00 1.85; C2 0.89 -1.29 3.12; H3 1.34 -0.68 3.92; H4 1.72 -1.86 2.67; C5 -0.13 -2.26 3.72; H6 -0.52 -2.95 2.95; H7 -1.00 -1.73 4.15; H8 0.29 -2.88 4.53; C9 -1.12 1.27 2.97; H10 -2.02 1.59 2.42; H11 -1.49 0.60 3.78; C12 -0.45 2.49 3.60; H13 -0.14 3.22 2.82; H14 -1.13 3.03 4.28; H15 0.45 2.23 4.19; C16 2.62 1.56 1.75; H17 1.72 1.82 2.32; H18 3.15 2.54 1.67; C19 3.53 0.65 2.60; H20 4.58 0.73 2.27; H21 3.50 0.97 3.66; H22 3.26 -0.41 2.56; Al(s) 1.52 -1.53 -0.23; Al(s) -0.86 1.87 -0.24; Ni(s) -0.82 -0.64 -0.33; Ni(s) 1.64 1.03 -0.04; H(l) -2.62 -3.30 3.85; H(l) 6.34 -0.80 2.66"}}, "notes": ["Some of the clean face's values are from a cell of another width.", "In RPBE the reactant lies above the free molecule at this structure, so barriers and rates from that state mean little there."], "run_times": ["a search for a fragment's layers with the learned potential PET-MAD (224 atoms): 5,037 s on 16 vCPUs (AMD EPYC).", "anneals by molecular dynamics, and relaxations with a learned potential, and not DFT (140 atoms): 104 s on one shared H100.", "relaxations with a learned potential, and not DFT (140 atoms): 3 s on one shared H100.", "rev-vdW-DF2 relaxation of a slab in our DFT code, 4 runs (140 atoms): 258 to 524 s each on 16 vCPUs (AMD EPYC).", "rev-vdW-DF2 single point on a slab in our DFT code, with a search for lower electronic states, 4 runs (140 to 162 atoms): 86 to 846 s each on 16 vCPUs (AMD EPYC, Intel Xeon).", "a search for a fragment's poses with the learned potential PET-MAD (134 atoms): 1,502 s on 16 vCPUs (AMD EPYC).", "a search for a step's saddles with the learned potential PET-MAD, 2 runs (134 to 162 atoms): 1,001 to 2,794 s each on 16 vCPUs (AMD EPYC, Intel Xeon).", "a search for a fragment's poses among spectators with the learned potential PET-MAD (162 atoms): 2,066 s on 16 vCPUs (AMD EPYC).", "rev-vdW-DF2 search for a saddle and its ends in our DFT code, with the learned potential PET-MAD choosing the steps (162 atoms): 1,408 s on 16 vCPUs (AMD EPYC).", "r²SCAN+rVV10 single point on a slab in our DFT code, with a search for lower electronic states, 2 runs (140 to 162 atoms): 670 to 955 s each on 16 vCPUs (Intel Xeon).", "optB88-vdW single point on a slab in our DFT code, with a search for lower electronic states, 2 runs (140 to 162 atoms): 74 to 139 s each on 16 vCPUs (AMD EPYC).", "RPBE single point on a slab in our DFT code, with a search for lower electronic states, 2 runs (140 to 162 atoms): 101 to 121 s each on 16 vCPUs (AMD EPYC, Intel Xeon).", "rev-vdW-DF2 force constants of an adsorbate by finite differences in our DFT code, 4 runs (162 atoms): 931 to 1,570 s each on 16 vCPUs (AMD EPYC, Intel Xeon)."]}